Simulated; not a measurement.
{"material": "perovskite SrZrO₃ with 1 Ca for Zr and 1 O vacancy in 8 formula units, in the lowest arrangement found, stress-free", "wanted": "its permittivity, soft modes and gap, as a capacitor's dielectric", "series": ["perovskite SrMO₃ with 1 Ca for M and 1 O vacancy in 8 formula units, in the lowest arrangement found, stress-free: M changes", "perovskite AZrO₃ with 1 Ca for Zr and 1 O vacancy in 8 formula units, in the lowest arrangement found, stress-free: A changes", "perovskite SrZrO₃ with 1 M for Zr and 1 O vacancy in 8 formula units, in the lowest arrangement found, stress-free: M changes"], "method": "Plane-wave PAW DFT in VASP 6.6.1 (a patched build, r10), at 0 K and without spin, in a neutral periodic cell, Sr₈Zr₇CaO₂₃. It has a cutoff of 600 eV, mostly the GW potentials, a correction for Pulay stress, and 8 k-points, moved a quarter of a step off Γ. The learned potential PET-MAD relaxed all 3 distinct arrangements of the added and missing atoms. It then searched for distortions from 40 shaken starts, and PBEsol relaxed its lowest 3 minima and went on from the lowest. Each functional relaxed the atoms and the lattice itself, and went on downhill wherever a vibration at Γ was unstable, alone or with a strain, whose stiffness was taken from the learned potential. So only distortions with this cell's period were tried. Force constants are by central differences: along all 114 directions in PBEsol, and along the soft and polar ones (23 in r²SCAN+rVV10 and 23 in the LDA) in the others, with PBEsol's between the rest. Optical permittivities and Born charges are by perturbation theory, which VASP doesn't have for meta-GGAs. So each permittivity that is labelled r²SCAN+rVV10 has that functional's structure and forces, but PBEsol's optical part and Born charges on that structure. For fields of 1 MV/cm, the atoms are relaxed at fixed strain under the field's forces on their zero-field Born charges, with the symmetry that the field leaves. Gaps are on a finer mesh through Γ. A hybrid's is for the r²SCAN+rVV10 structure, as PBEsol's gap there plus the hybrid's change from it on a coarse mesh. The dielectric-dependent hybrid is PBE0 with its share of exact exchange set to 1 over PBEsol's mean optical permittivity there.", "definitions": "Permittivities are relative and at fixed strain, for one domain with classical ions at 0 K, and have no part from moving walls, hopping defects or carriers. a, b and c are the conventional axes of the ideal perovskite structure, as this cell deforms them. Where it shears them, values along a, b and c are along the three perpendicular directions that lie nearest to them. A mean is a third of the trace. A numerical range is for every force constant being 0.1 eV/Å² stiffer or softer, and a permittivity is given as over a value where a direction that carries a dipole is too flat to resolve. The permittivity between two fields is the change in electric displacement over the change in field, each applied to the relaxed cell. An axis's soft mode is the lowest transverse vibration that gives at least a tenth of the ions' permittivity along it, or else the one that gives most. Where several give about a tenth, a slight change in the forces can change which that is. A negative frequency is an imaginary one. A polar distortion is one that allows a polarisation which the ions on their ideal sites wouldn't, and may be only a dopant's off-centring. Shifts are from the nearest ideal sites, less the anions' mean shift. Their polarisation has no part from the electrons, and includes that of the atoms that move around a dopant or vacancy, which isn't ferroelectricity. Space groups hold within 0.012 Å, and coordinations are Hoppe's effective ones. A cell's framework is the bonds of the cations on Zr's sites, up to 1.3 times each one's mean length. The cell counts as its phase while it keeps most of the ideal framework's bonds, gains few others, and keeps roughly its shape, so it may be tilted, distorted, or rebuilt around a dopant.", "known_errors": ["Against measurements, where the first method is judged by marks that were set beforehand. In these checks alone, a cell with any polar distortion counts as having a 1/ε of 0, since none of the measured crystals is ferroelectric.", "1/ε of zirconates, hafnates, scandates and like perovskites at room temperature, in r²SCAN+rVV10, PBEsol and the LDA: 22 values are off by a mean 10%, 13% and 11%, or with signs −2.5%, −8% and −2.3% (mark 20%). That passes.", "1/ε between undoped oxides or their axes, in r²SCAN+rVV10, PBEsol and the LDA: 20 changes are off by 23%, 24% and 26% of their mean size (mark 50%); the sign is right in 20, 20 and 20 of 20 (mark 80%). That passes. Scored again afterwards, with each polar cell's own permittivity: 20 changes are off by 24%, 26% and 26% of their mean size; the sign is right in 20, 19 and 20 of 20.", "1/ε with doping or alloying, in rutile, perovskites and MgO, where Al in rutile has only a sign, in r²SCAN+rVV10, PBEsol and the LDA: 7 changes are off by 132%, 122% and 136% of their mean size (mark 50%); the sign is right in 8, 5 and 7 of 10 (mark 80%). That misses. Scored again afterwards, with each polar cell's own permittivity: 7 changes are off by 62%, 72% and 63% of their mean size; the sign is right in 8, 6 and 7 of 10.", "The permittivity in a field has no check against measurements for such oxides.", "Undoped oxides' soft modes at room temperature, in r²SCAN+rVV10, PBEsol and the LDA: 11 values are off by a mean 17%, 27% and 15%, or with signs −14%, −27% and −9% (mark 15%). That misses.", "Undoped oxides' lattice constants at room temperature, in r²SCAN+rVV10, PBEsol and the LDA: 12 values are off by a mean 0.2%, 0.3% and 1.2%, or with signs −0.2%, −0.3% and −1.2% (mark 0.5%). That passes.", "Undoped oxides' optical permittivity, which for the first method is PBEsol's on its structure, in r²SCAN+rVV10, PBEsol and the LDA: 7 values are off by a mean 15%, 16% and 15%, or with signs 15%, 16% and 15% (mark 10%). That misses.", "Undoped oxides' gaps, mostly optical ones, in HSE06, the dielectric-dependent hybrid, r²SCAN+rVV10, PBEsol and the LDA: 18 values are off by a mean 8%, 6%, 29%, 42% and 40%, or with signs −2.6%, 3.0%, −29%, −42% and −40% (mark 10%); 11 changes are off by 38%, 20%, 38%, 48% and 43% of their mean size (mark 50%); the sign is right in 10, 11, 10, 9 and 10 of 11 (mark 80%). That passes.", "A ferroelectric cell's permittivity is that of one frozen domain. So a dopant or strain that makes it more polar can lower it here, and yet raise it at room temperature, by bringing the Curie point nearer. No such permittivity has a check against measurements.", "A finer k-mesh moved a soft mode's force constant by up to 0.1 eV/Å² in rutile, anatase and SrTiO₃, which is about 3% of a permittivity of 100, and 30% of one of 1,000. Equivalent axes can differ by as much. Four cases were repeated whole on finer meshes, which moved their gaps by under 1%.", "In the first 63 repeats in Quantum ESPRESSO, with other potentials, PBEsol's 1/ε differed by a median 3%. Soft crystals differed more: KTaO₃'s permittivity was about 330 here and 2,500 there, and BaO's 109 and 75.", "A doped cell is one arrangement, and not an average over them. So the arrangement, and the cell's shape, can decide the sign of a change, and of a trend with the share.", "The learned potential slightly favours polar forms. Of the first 135 cells that were searched again from another seed, two ended lower, by 1 and 4 meV per formula unit. "], "doubts": ["Some of these results are doubtful; see the notes after them."], "static_permittivity_along_a_b_c": {"r²SCAN+rVV10": [35.3, 37.7, 31.2], "PBEsol": [40.3, 45.2, 33.2], "LDA": [35.8, 42.0, 29.5]}, "mean_static_permittivity": {"r²SCAN+rVV10": 34.7, "PBEsol": 39.6, "LDA": 35.8}, "principal_static_permittivities": {"r²SCAN+rVV10": [28.9, 33.4, 41.9], "PBEsol": [31.3, 36.5, 50.9], "LDA": [28.1, 32.6, 46.6]}, "optical_permittivity_along_a_b_c": {"PBEsol on the r²SCAN+rVV10 structure": [4.44, 4.49, 4.48], "PBEsol": [4.44, 4.49, 4.48], "LDA": [4.44, 4.5, 4.49]}, "along b (the most polarisable axis in PBEsol)": {"static_permittivity's_numerical_range": {"r²SCAN+rVV10": [34.2, 45.4], "PBEsol": [38.9, 65.5], "LDA": [35.5, 68.5]}, "permittivity_between_fields_of_±1_MV_per_cm": {"r²SCAN+rVV10": 37.3, "PBEsol": 43.4, "LDA": 40.3}, "polarisation_gained_in_each_field_uC_per_cm2": {"r²SCAN+rVV10": [3.28, 3.16], "PBEsol": [3.93, 3.58], "LDA": [3.78, 3.18]}, "energy_stored_in_each_field_J_per_cm3": {"r²SCAN+rVV10": [1.63, 1.56], "PBEsol": [1.97, 1.73], "LDA": [1.93, 1.53]}}, "soft_mode_along_a_b_c_per_cm": {"r²SCAN+rVV10": [233, 43, 217], "PBEsol": [52, 38, 202], "LDA": [52, 35, 212]}, "its_share_of_the_ions'_permittivity": {"r²SCAN+rVV10": [0.11, 0.23, 0.08], "PBEsol": [0.11, 0.34, 0.07], "LDA": [0.1, 0.36, 0.11]}, "the_cell's_lowest_and_highest_optical_vibration_per_cm": {"PBEsol": [38, 787]}, "gap_eV": {"r²SCAN+rVV10": 3.06, "PBEsol": 2.81, "LDA": 2.74, "HSE06": 4.25, "dielectric-dependent hybrid": 4.75}, "dielectric-dependent_hybrid's_share_of_exact_exchange": 0.224, "space_group": {"r²SCAN+rVV10": "P1, with a polar distortion", "PBEsol": "P1, with a polar distortion", "LDA": "P1, with a polar distortion"}, "a_b_c_A": {"r²SCAN+rVV10": [4.125, 4.104, 4.126], "PBEsol": [4.112, 4.097, 4.116], "LDA": [4.075, 4.061, 4.08]}, "angles_deg": {"r²SCAN+rVV10": [89.5, 90.1, 89.9], "PBEsol": [89.3, 90.1, 89.9], "LDA": [89.3, 90.1, 89.8]}, "volume_per_formula_unit_A3": {"r²SCAN+rVV10": 69.85, "PBEsol": 69.34, "LDA": 67.51}, "mean_polar_shift_of_Zr_along_a_b_c_A": {"r²SCAN+rVV10": [-0.008, 0.035, -0.007], "PBEsol": [-0.007, 0.034, -0.007], "LDA": [-0.008, 0.033, -0.007]}, "polarisation_of_the_ions'_shifts_by_formal_charges_uC_per_cm2": {"r²SCAN+rVV10": 4.9, "PBEsol": 4.7, "LDA": 4.7}, "mean_angle_at_the_anions_that_join_octahedra_deg": {"r²SCAN+rVV10": 154.6, "PBEsol": 154.0, "LDA": 153.2}, "what_explains_them_in_r²SCAN+rVV10": {"by_element": {"Sr": {"mean_bond_A": 2.653, "shortest_bond_A": 2.428, "coordination": 7.2, "largest_shift_A": 0.33, "mean_PBEsol_born_charge_along_a_b_c_e": [2.41, 2.59, 2.43]}, "Zr": {"mean_bond_A": 2.09, "shortest_bond_A": 1.891, "coordination": 5.8, "largest_shift_A": 0.2, "mean_PBEsol_born_charge_along_a_b_c_e": [5.66, 5.45, 5.67]}, "Ca": {"mean_bond_A": 2.211, "shortest_bond_A": 2.179, "coordination": 5.0, "largest_shift_A": 0.02, "mean_PBEsol_born_charge_along_a_b_c_e": [2.94, 2.14, 3.0]}, "O": {"largest_shift_A": 0.61, "mean_PBEsol_born_charge_along_a_b_c_e": [-2.69, -2.65, -2.7]}}, "framework's_bonds": {"ideal": 46, "lost": 0, "new": 0}, "cations_on_the_sites_beside_each_anion_vacancy": ["Ca Zr"], "valence_edge": {"over_the_mean_potential_at_the_oxygen_cores_eV": 121.9, "elements'_shares": {"O": 0.93}}, "conduction_edge": {"over_the_mean_potential_at_the_oxygen_cores_eV": 124.96, "elements'_shares": {"O": 0.31, "Sr": 0.31, "Zr": 0.21, "Ca": 0.18}}}, "changes": {"from": "perovskite SrZrO₃, stress-free", "1000 over the mean static permittivity": {"r²SCAN+rVV10": -0.3, "PBEsol": -1.5, "LDA": -2.6, "methods_agree_on_the_sign": "too close to tell"}, "the permittivity between fields of ±1 MV/cm along the most polarisable axis": {"r²SCAN+rVV10": 1.4, "PBEsol": 4.0, "LDA": 5.2, "methods_agree_on_the_sign": "yes"}, "the gap, in eV": {"r²SCAN+rVV10": -1.24, "PBEsol": -0.95, "LDA": -1.06, "HSE06": -1.1, "dielectric-dependent hybrid": -1.02, "methods_agree_on_the_sign": "yes"}}, "r²SCAN+rVV10_structure": {"cell_A": [[8.25, 0.009, -0.007], [0.009, 8.207, 0.036], [-0.007, 0.036, 8.253]], "fractional_positions": {"Sr": "0.9878 0.9846 0.9956; 0.9900 0.9708 0.4724; 0.9950 0.5014 0.9885; 0.9998 0.4880 0.4780; 0.4987 0.0112 0.0174; 0.5124 0.0202 0.5010; 0.5038 0.5278 0.0191; 0.5002 0.5202 0.5229", "Zr": "0.2483 0.2453 0.2475; 0.2572 0.2706 0.7567; 0.2494 0.7495 0.2505; 0.7483 0.2526 0.2467; 0.7503 0.2484 0.7476; 0.7466 0.7470 0.2496; 0.7470 0.7542 0.7476", "Ca": "0.2513 0.7486 0.7526", "O": "0.2196 0.1887 0.9932; 0.9982 0.2192 0.2848; 0.2832 0.9999 0.2965; 0.2794 0.2761 0.5040; 0.0047 0.2872 0.7271; 0.2906 0.8000 0.0128; 0.9948 0.7859 0.2165; 0.2129 0.4945 0.2089; 0.1938 0.7189 0.4910; 0.9881 0.7421 0.8072; 0.3027 0.4919 0.7991; 0.7769 0.2122 0.9967; 0.4980 0.2736 0.2072; 0.7217 0.9991 0.2846; 0.7136 0.2909 0.4964; 0.4950 0.1866 0.7652; 0.7918 0.0049 0.7025; 0.7029 0.7839 0.0010; 0.5001 0.7028 0.2837; 0.7858 0.4989 0.2070; 0.7909 0.7107 0.4966; 0.5095 0.7927 0.6910; 0.7096 0.4989 0.7832"}}, "notes_on_the_results": {"doubts": ["In PBEsol and the LDA a vibration that carries a dipole is so soft that the static permittivity along b (the most polarisable axis in PBEsol) is uncertain by more than 20%.", "In r²SCAN+rVV10, PBEsol and the LDA the cell is polar, so its permittivity may be a frozen ferroelectric's, and far from that at room temperature."]}, "run_times": ["a search with the learned potential PET-MAD (39 atoms): 218 s on 16 vCPUs (AMD EPYC).", "PBEsol relaxation in VASP, 4 runs (39 atoms): 295 to 566 s each on 32 vCPUs (AMD EPYC, Intel Xeon).", "PBEsol forces on displaced atoms in VASP, 13 runs (39 atoms): 1,022 to 2,197 s each on 32 vCPUs (AMD EPYC, Intel Xeon).", "r²SCAN+rVV10 relaxation in VASP, 2 runs (39 atoms): 759 to 1,451 s each on 32 vCPUs (AMD EPYC, Intel Xeon).", "PBEsol permittivity and Born charges by perturbation theory in VASP, 2 runs (39 atoms): 1,399 to 1,992 s each on 32 vCPUs (AMD EPYC).", "r²SCAN+rVV10 forces on displaced atoms in VASP, 9 runs (39 atoms): 685 to 1,321 s each on 32 vCPUs (AMD EPYC, Intel Xeon).", "r²SCAN+rVV10 relaxation under constant forces in VASP, 2 runs (39 atoms): 1,429 to 1,445 s each on 32 vCPUs (AMD EPYC).", "r²SCAN+rVV10 levels on a fine mesh in VASP (39 atoms): 1,048 s on 32 vCPUs (Intel Xeon).", "PBEsol relaxation under constant forces in VASP, 2 runs (39 atoms): 267 to 558 s each on 32 vCPUs (Intel Xeon).", "PBEsol levels on a fine mesh in VASP, 2 runs (39 atoms): 487 to 717 s each on 32 vCPUs (AMD EPYC, Intel Xeon).", "LDA relaxation in VASP (39 atoms): 535 s on 32 vCPUs (AMD EPYC).", "LDA forces on displaced atoms in VASP, 6 runs (39 atoms): 197 to 1,703 s each on 32 vCPUs (AMD EPYC, Intel Xeon).", "LDA permittivity and Born charges by perturbation theory in VASP (39 atoms): 1,664 s on 32 vCPUs (Intel Xeon).", "LDA relaxation under constant forces in VASP, 2 runs (39 atoms): 396 to 397 s each on 32 vCPUs (AMD EPYC).", "LDA levels on a fine mesh in VASP (39 atoms): 698 s on 32 vCPUs (AMD EPYC).", "HSE06 single point in VASP (39 atoms): 1,005 s on 32 vCPUs (AMD EPYC).", "dielectric-dependent hybrid single point in VASP (39 atoms): 1,170 s on 32 vCPUs (AMD EPYC)."]}